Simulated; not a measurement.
{"formula": "Ni2PtSe4", "space_group": "P-1", "property": "electric field gradients and quadrupole couplings", "method": {"name": "r²SCAN", "program": "our DFT code", "known_error": "In our tests on 74 crystals, 83 quadrupole couplings of various elements lay typically 10% from the measured ones, and within 25% four times in five, though small ones can be far off."}, "notes": ["The gradients are for atoms at rest. Vzz is the tensor's principal value of largest size. A coupling is the size of eQVzz/h, for the isotope's tabulated quadrupole moment Q (Stone, IAEA, INDC(NDS)-0833, 2021). A site's number counts its element's sites in the structure's order.", "Spin–orbit coupling is left out, which can move the gradients at and beside Pt. In our tests it moved some heavy elements' by next to nothing, and Bi's in Bi₂Se₃ by over half.", "The gradient at Ni is less sure than the known error says. In our repeats of gradients over 0.3 × 10²¹ V/m² that passed our other checks, our DFT code's and VASP's sizes differed by over a quarter at 17 of 48 sites of Ni and 12 of 44 of Ir, against 4% of all others."], "caution": "Some of these results are doubtful; see the notes after them.", "values": {"sites": {"Ni": {"Vzz_1e21_V_per_m2": -7.31, "asymmetry": 0.29, "Vzz_axis": "at 77° to its shortest bond (to Se)", "isotope": "61Ni", "quadrupole_coupling_size_MHz": 28.6, "highest_NQR_line_MHz": 14.5}, "Pt": {"Vzz_1e21_V_per_m2": null}, "Se1": {"Vzz_1e21_V_per_m2": 11.3, "asymmetry": 0.61}, "Se2": {"Vzz_1e21_V_per_m2": -17.6, "asymmetry": 0.32}}}, "structure": {"cell": {"a": 3.886, "b": 5.946, "c": 6.145, "alpha": 66.83, "beta": 79.27, "gamma": 84.61}, "sites": [["Ni", "2i", 0.3672, 0.3221, 0.4438], ["Pt", "1a", 0, 0, 0], ["Se", "2i", 0.0915, 0.456, 0.747], ["Se", "2i", 0.4224, 0.0354, 0.2581]], "relaxed_in": "r²SCAN", "starting_structure": "a calculated one from the Alexandria database"}, "ground_state": {"method": "r²SCAN", "program": "our DFT code", "energy_above_hull_meV_per_atom": 72, "magnetic_order": "none"}, "notes_on_the_results": {"notes": ["In 10²¹ V/m², Vzz comes out as −5.22 (asymmetry 0.48) at Pt. That isn't given as a value, since it's what is left of large parts that cancel, on which our codes have disagreed.", "By Löwdin's projections, Ni's d orbitals hold 8.81 electrons, and dxy + dx²−y² − (dxz + dyz)/2 − dz² is −0.34, with z along the axis of Vzz. These counts move charge from anions to cations, so they compare only between sites with like neighbours, and to about 0.03 electron. A positive imbalance makes Vzz more positive, but uneven p orbitals, which aren't counted, often outweigh it.", "At Se1 and Se2, a coarser mesh of k-points may change the gradient by up to a quarter, or by 0.04 × 10²¹ V/m² where it is small."]}, "run_times": {"this_property": ["Our DFT code, r²SCAN single point with electric field gradients, 2 runs (7 atoms): 41 s (1,584 k-points) and 62 s (3,234 k-points) on 16 vCPUs (AMD EPYC).", "Our DFT code, r²SCAN single point (7 atoms, 768 k-points): 24 s on 16 vCPUs (AMD EPYC).", "Together these used 34 vCPU-minutes."]}}